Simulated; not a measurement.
{"material": "Ni(111) on Bi₂O₃(−101) (bismite structure)", "family": "metal films on oxides and halides", "design": {"metal": "Ni(111)", "substrate": "Bi2O3(-101)"}, "interface": "Ni(111) on Bi₂O₃(−101) (bismite structure)", "metal_structure": "fcc", "model": "A clean film on a clean face, at 0 K. It is strained to a common cell with at least six of its atoms to a layer, and never to a smaller one or a multiple of that, even where the two lattices match, so it usually meets the face at many different sites. The work of adhesion is the work to part them, or twice the metal's surface energy if that is less. The contact angle follows from it by the Young–Dupré equation.", "method": "r²SCAN+rVV10 with PAW at 450 eV, in the DFT code. The learned potential PET-MAD searched for the face's reconstruction and the film's placing, and DFT relaxed the lowest that it found, with the ceramic's lower half held and the film's outer layers rigid. There is no dipole correction. Each material's crystal and surface energy, and an insulator's band edges, were calculated once beforehand, and aren't among this design's timed runs.", "check_against_measurements": {"summary": "The work of adhesion was compared with published wetting, mostly read at second hand (Harding 1970, Ogino 1973, Li 1992, Gladkikh 2015, and others). Nearly all is of liquid drops, whose works were divided by 0.78, the median ratio of the liquids' measured tensions to the calculated surface energies. On 46 pairs, changes were 0.73 J/m² off, against 0.84 for predicting none, but changes of substrate alone were no better than predicting none, and Fe, Co and Ni on silica came out about 1 J/m² too low. So the least change is supported only for a change of metal. A single contact angle, fitted to all pairs, does better, at 0.60. Pairs that reacted in the laboratory were left out, though some are allowed here, such as Ti on MgO. The angle was not scored, and the height and the barrier are unchecked. Three pairs that were found later, on Y₂O₃ and BaTiO₃, were missed by 0.4 to 0.6 J/m², and leave those figures nearly as they are. Only 16 of the listed crystals were compared, so the rest are unchecked, as are films of Sb, Bi and compounds.", "properties": {"work of adhesion": {"bar": "missed, with an error in a change of 0.73 J/m² where at most 0.45 was allowed, and 73% of signs right where 80% were needed", "least_change_taken_as_resolved": "0.8 J/m²"}}, "failed": {"a work of adhesion's change between two substrates": "an error in a change of 0.68 J/m², against a bar of 0.45 and 0.60 for predicting no change"}}, "warnings": ["The pair was screened for reactions by a potential with no spin, which can miss this metal's.", "There is no spin–orbit coupling, which weakens the bonds of metallic bismuth, and lowers the conduction edge of a compound of lead or bismuth."], "work_of_adhesion_J_per_m2": 1.12, "work_to_part_J_per_m2": 1.12, "work_to_part_before_sides_relax_J_per_m2": 1.91, "work_to_part_by_PET_MAD_J_per_m2": 0.89, "contact_angle_degrees": 123, "metal_surface_energy_J_per_m2": 2.47, "ceramic_surface_energy_mean_of_both_faces_J_per_m2": 0.58, "first_layer_above_highest_ceramic_atom_angstrom": 2.06, "first_layer_to_nearest_ceramic_atom": {"Ni–O": {"least_angstrom": 1.93, "mean_angstrom": 2.9}, "Ni–Bi": {"least_angstrom": 2.54, "mean_angstrom": 3.12}}, "in_the_top_angstrom_of_a_cell_of_the_bare_face": "4 Bi and 5 O", "area_angstrom2": 60.5, "film_principal_strains": [0.0188, -0.0486], "angle_as_laid_between_film_shortest_in_plane_bond_and_face_shortest_repeat_degrees": 0.0, "k_mesh": [4, 3, 1], "electron_barrier_with_HSE06_edges_eV": 1.46, "ceramic_HSE06_gap_on_its_mesh_eV": 3.32, "barrier_range_over_the_middle_atoms_eV": 0.74, "barrier_definition": "The bulk's HSE06 conduction edge, lined up on the electrostatic potential at the slab's middle atoms, less the slab's r²SCAN+rVV10 Fermi level. The range is the span of those atoms' line-ups. That span is between single sites of a thin, relaxed slab, and isn't the mean's error. In 173 test designs the innermost atoms alone moved the mean by at most about 0.25 eV.", "bulk_HSE06_and_r2SCAN_edges_seconds_on_16_CPUs": 382, "crystals": ["Bi₂O₃ is indexed in P21/c, with a = 5.855 Å, b = 8.078 Å, c = 7.450 Å, β = 112.7°, as DFT relaxed it. It started from the Crystallography Open Database's entry 1526458, which PET-MAD relaxed first."], "structure_relaxed_by_PET_MAD": {"cell_angstrom": [[7.492, 0.0, 0.0], [0.0, 8.078, 0.0], [0.0, 0.0, 28.294]], "elements": ["O", "O", "Bi", "Bi", "O", "O", "Bi", "Bi", "O", "O", "O", "O", "Bi", "Bi", "O", "O", "Bi", "Bi", "O", "O", "O", "O", "Bi", "Bi", "O", "O", "Bi", "Bi", "O", "O", "O", "O", "Bi", "Bi", "O", "O", "Bi", "Bi", "O", "O", "Ni", "Ni", "Ni", "Ni", "Ni", "Ni", "Ni", "Ni", "Ni", "Ni", "Ni", "Ni", "Ni", "Ni", "Ni", "Ni", "Ni", "Ni", "Ni", "Ni", "Ni", "Ni", "Ni", "Ni", "Ni", "Ni", "Ni", "Ni", "Ni", "Ni", "Ni", "Ni", "Ni", "Ni", "Ni", "Ni", "Ni", "Ni", "Ni", "Ni", "Ni", "Ni", "Ni", "Ni", "Ni", "Ni", "Ni", "Ni"], "positions_angstrom": [[3.703, 2.321, 5.659], [6.666, 3.661, 6.012], [1.277, 2.805, 5.5], [4.377, 0.269, 5.749], [2.112, 4.674, 5.866], [6.638, 0.761, 6.08], [4.543, 4.333, 5.652], [0.209, 6.964, 5.895], [2.162, 7.916, 6.366], [5.519, 6.319, 6.51], [1.11, 2.402, 7.571], [4.345, 0.461, 7.842], [6.369, 2.328, 7.797], [1.833, 4.733, 8.411], [0.348, 6.73, 7.961], [4.498, 4.21, 7.813], [2.276, 0.233, 8.463], [5.592, 5.94, 8.602], [7.208, 4.432, 9.211], [2.94, 6.463, 9.43], [6.088, 2.024, 10.671], [2.086, 4.081, 10.59], [3.917, 2.414, 11.111], [7.025, 8.151, 11.52], [4.706, 4.374, 11.43], [1.144, 1.765, 11.868], [7.458, 3.713, 11.336], [3.117, 5.878, 11.665], [4.951, 7.572, 12.16], [0.621, 6.171, 12.233], [3.93, 2.105, 13.208], [7.005, 0.599, 13.618], [1.362, 1.78, 14.095], [4.751, 4.082, 14.333], [2.318, 7.861, 14.592], [7.336, 3.794, 14.604], [4.874, 8.235, 14.213], [0.871, 5.857, 14.331], [2.719, 4.84, 13.706], [5.652, 6.145, 14.763], [3.393, 5.936, 16.836], [4.659, 7.985, 16.87], [3.408, 1.904, 16.816], [4.635, 3.907, 16.852], [5.866, 5.962, 16.609], [7.157, 7.97, 16.819], [5.91, 1.904, 16.796], [7.198, 3.872, 16.486], [0.926, 5.942, 16.876], [2.191, 7.955, 16.484], [0.924, 1.875, 16.834], [2.18, 3.907, 16.801], [2.155, 5.365, 18.825], [3.374, 7.404, 18.772], [2.155, 1.342, 18.805], [3.396, 3.355, 18.823], [4.666, 5.382, 18.786], [5.906, 7.384, 18.799], [4.66, 1.345, 18.814], [5.933, 3.361, 18.767], [7.115, 5.376, 18.736], [0.929, 7.404, 18.77], [7.147, 1.328, 18.811], [0.879, 3.373, 18.755], [0.905, 4.784, 20.793], [2.154, 6.803, 20.793], [0.905, 0.744, 20.793], [2.154, 2.764, 20.793], [3.402, 4.784, 20.793], [4.651, 6.803, 20.793], [3.402, 0.744, 20.793], [4.651, 2.764, 20.793], [5.899, 4.784, 20.793], [7.148, 6.803, 20.793], [5.899, 0.744, 20.793], [7.148, 2.764, 20.793], [3.402, 6.13, 22.794], [4.651, 8.15, 22.794], [3.402, 2.091, 22.794], [4.651, 4.11, 22.794], [5.899, 6.13, 22.794], [7.148, 8.15, 22.794], [5.899, 2.091, 22.794], [7.148, 4.11, 22.794], [0.905, 6.13, 22.794], [2.154, 8.15, 22.794], [0.905, 2.091, 22.794], [2.154, 4.11, 22.794]]}, "structure_relaxed_by_DFT": {"cell_angstrom": [[7.492, 0.0, 0.0], [0.0, 8.078, 0.0], [0.0, 0.0, 28.294]], "elements": ["O", "O", "Bi", "Bi", "O", "O", "Bi", "Bi", "O", "O", "O", "O", "Bi", "Bi", "O", "O", "Bi", "Bi", "O", "O", "O", "O", "Bi", "Bi", "O", "O", "Bi", "Bi", "O", "O", "O", "O", "Bi", "Bi", "O", "O", "Bi", "Bi", "O", "O", "Ni", "Ni", "Ni", "Ni", "Ni", "Ni", "Ni", "Ni", "Ni", "Ni", "Ni", "Ni", "Ni", "Ni", "Ni", "Ni", "Ni", "Ni", "Ni", "Ni", "Ni", "Ni", "Ni", "Ni", "Ni", "Ni", "Ni", "Ni", "Ni", "Ni", "Ni", "Ni", "Ni", "Ni", "Ni", "Ni", "Ni", "Ni", "Ni", "Ni", "Ni", "Ni", "Ni", "Ni", "Ni", "Ni", "Ni", "Ni"], "positions_angstrom": [[3.703, 2.321, 5.659], [6.666, 3.661, 6.012], [1.277, 2.805, 5.5], [4.377, 0.269, 5.749], [2.112, 4.674, 5.866], [6.638, 0.761, 6.08], [4.543, 4.333, 5.652], [0.209, 6.964, 5.895], [2.162, 7.916, 6.366], [5.519, 6.319, 6.51], [1.11, 2.402, 7.571], [4.345, 0.461, 7.842], [6.369, 2.328, 7.797], [1.833, 4.733, 8.411], [0.348, 6.73, 7.961], [4.498, 4.21, 7.813], [2.276, 0.233, 8.463], [5.592, 5.94, 8.602], [7.208, 4.432, 9.211], [2.94, 6.463, 9.43], [6.118, 2.019, 10.593], [2.09, 4.056, 10.57], [3.916, 2.416, 11.038], [7.053, 8.121, 11.435], [4.715, 4.379, 11.318], [1.197, 1.708, 11.759], [7.457, 3.679, 11.31], [3.136, 5.859, 11.649], [4.967, 7.581, 12.039], [0.604, 6.144, 12.172], [3.912, 2.086, 13.118], [7.008, 0.61, 13.508], [1.406, 1.758, 13.98], [4.866, 4.103, 14.275], [2.363, 7.897, 14.476], [7.333, 3.844, 14.511], [4.85, 8.211, 14.095], [0.877, 5.845, 14.262], [2.716, 4.811, 13.652], [5.67, 6.163, 14.669], [3.414, 5.974, 16.804], [4.674, 8.034, 16.82], [3.422, 1.944, 16.798], [4.651, 3.939, 16.805], [5.868, 6.004, 16.578], [7.171, 8.001, 16.797], [5.929, 1.94, 16.784], [7.206, 3.92, 16.468], [0.943, 5.984, 16.832], [2.207, 7.996, 16.444], [0.931, 1.915, 16.791], [2.188, 3.947, 16.785], [2.164, 5.37, 18.795], [3.401, 7.396, 18.736], [2.176, 1.33, 18.741], [3.411, 3.358, 18.796], [4.683, 5.378, 18.76], [5.917, 7.392, 18.763], [4.668, 1.346, 18.797], [5.94, 3.357, 18.743], [7.133, 5.376, 18.707], [0.938, 7.405, 18.746], [7.167, 1.337, 18.784], [0.902, 3.367, 18.729], [0.917, 4.761, 20.774], [2.166, 6.781, 20.774], [0.917, 0.722, 20.774], [2.166, 2.742, 20.774], [3.414, 4.761, 20.774], [4.663, 6.781, 20.774], [3.414, 0.722, 20.774], [4.663, 2.742, 20.774], [5.912, 4.761, 20.774], [7.16, 6.781, 20.774], [5.912, 0.722, 20.774], [7.16, 2.742, 20.774], [3.414, 6.108, 22.775], [4.663, 8.127, 22.775], [3.414, 2.068, 22.775], [4.663, 4.088, 22.775], [5.912, 6.108, 22.775], [7.16, 8.127, 22.775], [5.912, 2.068, 22.775], [7.16, 4.088, 22.775], [0.917, 6.108, 22.775], [2.166, 8.127, 22.775], [0.917, 2.068, 22.775], [2.166, 4.088, 22.775]]}, "notes_on_the_results": {"warnings": ["The ceramic's highest atom, from which the height is taken, is one O that stands 0.58 Å higher than the top of the bare face. It needn't have risen alone."]}, "run_times": ["search of a film's placings with PET-MAD (88 atoms): 77 s on 16 vCPUs (AMD EPYC).", "r²SCAN+rVV10 relaxation of a slab, 5 runs (40 to 88 atoms): 84 to 664 s each on 16 vCPUs (AMD EPYC, Intel Xeon).", "r²SCAN+rVV10 levels of a slab (88 atoms): 363 s on 16 vCPUs (Intel Xeon)."]}